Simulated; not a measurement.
{"material": "amorphous Zn₃₆Mg₂₇Sn₂₂In₁₅ oxide", "nominal_atomic_percent": {"In": 6.54, "Mg": 11.76, "O": 56.43, "Sn": 9.59, "Zn": 15.69}, "how_its_cells_were_made": "The learned potential PET-MAD-S 1.6 cooled 6 melts of about 101 atoms (starting temperature 3100 to 3700 K) at 68 to 220 K/ps, with its pressure corrected to DFT's, to 45% of their starting temperature, and then to 300 K in a few ps. VASP, in r²SCAN+rVV10 without spin, then relaxed each glass's atoms and volume at 0 K. Springs kept the hot anions from pairing. So fast a quench leaves more disorder than a real glass has, and the composition may really crystallise or unmix.", "cell": "Number 3 of 6. One cell's values scatter about the glass's.", "atoms_in_the_cell": {"In": 6, "Mg": 12, "O": 57, "Sn": 10, "Zn": 16}, "structure": {"method": "A learned potential's quench, last relaxed in r²SCAN+rVV10 by our DFT code.", "cubic_cell_side_angstrom": 10.68, "positions_angstrom": {"In": [[4.12, 9.9, 2.34], [10.06, 9.29, 3.48], [0.98, 0.85, 8.74], [10.61, 6.36, 4.37], [6.65, 10.3, 0.29], [1.63, 6.9, 1.67]], "Mg": [[9.33, 10.1, 9.43], [7.27, 2.11, 5.97], [2.25, 4.6, 3.97], [1.46, 10.16, 0.75], [1.8, 8.2, 8.95], [4.57, 7.09, 4.2], [2.23, 6.05, 6.72], [3.88, 2.02, 0.22], [4.77, 7.78, 7.57], [0.16, 5.36, 9.06], [8.69, 2.36, 8.99], [4.55, 0.03, 5.43]], "O": [[10.41, 4.47, 0.05], [1.81, 4.37, 8.35], [8.36, 1.0, 10.6], [1.02, 5.03, 5.49], [9.77, 0.95, 8.1], [7.86, 9.01, 10.06], [4.47, 3.72, 8.65], [8.33, 1.21, 3.03], [9.08, 6.53, 8.91], [0.75, 5.18, 2.63], [9.98, 8.15, 5.31], [5.22, 9.32, 4.07], [3.63, 6.29, 8.06], [8.58, 3.3, 1.6], [5.48, 3.26, 1.01], [0.62, 9.63, 9.72], [3.4, 7.49, 5.73], [7.22, 3.89, 9.45], [6.31, 6.45, 7.77], [2.83, 10.61, 4.3], [2.15, 10.14, 7.37], [3.4, 6.0, 2.99], [4.66, 5.94, 0.18], [1.11, 7.99, 3.51], [8.73, 5.94, 6.24], [2.9, 3.78, 0.47], [2.75, 8.65, 1.28], [5.28, 9.67, 7.08], [5.21, 0.74, 9.84], [7.62, 6.1, 1.06], [1.81, 6.53, 10.25], [3.69, 4.2, 5.93], [5.62, 8.68, 1.33], [0.49, 1.68, 0.0], [6.69, 4.09, 6.44], [3.28, 3.08, 3.33], [3.77, 8.8, 9.18], [6.0, 0.63, 2.06], [7.19, 1.5, 7.85], [8.03, 9.0, 2.99], [0.75, 7.05, 7.67], [9.54, 3.97, 8.05], [6.3, 3.83, 3.66], [2.86, 1.58, 9.13], [0.41, 2.32, 2.67], [10.11, 7.17, 1.33], [10.51, 10.33, 1.8], [10.61, 0.27, 4.82], [8.91, 5.6, 3.5], [5.82, 1.38, 4.66], [1.25, 2.23, 6.63], [8.81, 9.28, 7.63], [6.4, 6.56, 4.16], [4.11, 1.41, 6.81], [7.82, 0.1, 5.57], [2.98, 0.69, 1.4], [8.87, 3.21, 5.24]], "Sn": [[7.84, 5.13, 7.97], [2.96, 2.96, 7.42], [3.96, 10.64, 8.34], [6.95, 10.46, 3.81], [9.57, 7.55, 7.17], [9.48, 5.22, 1.61], [6.84, 2.53, 2.27], [9.7, 1.44, 1.37], [7.52, 5.01, 4.79], [3.21, 5.17, 9.67]], "Zn": [[1.09, 3.38, 0.85], [5.92, 2.45, 8.88], [9.58, 10.67, 6.42], [5.04, 5.07, 7.15], [8.71, 7.48, 10.67], [4.7, 3.01, 4.65], [7.08, 10.26, 7.38], [4.3, 7.86, 0.15], [1.64, 0.53, 5.77], [6.35, 4.95, 0.14], [2.19, 1.54, 2.99], [9.88, 2.02, 4.18], [10.5, 3.67, 6.41], [4.11, 4.51, 1.94], [6.99, 7.41, 2.46], [2.32, 8.72, 4.82]]}}, "density": {"method": "The volume that VASP's r²SCAN+rVV10 gave after the learned potential's quench.", "known_error": "It was 4% from the measured density (root mean square) in 45 oxide glasses and dense films.", "g_per_cm3": 5.62}, "thermal_conductivity": {"method": "Calculated by the harmonic theory of Allen and Feldman, in r²SCAN+rVV10 without spin, by our plane-wave PAW DFT code. That relaxed the cell's atoms again at its volume, to 0.003 eV/Å, and found its force constants by perturbation theory, at 500 eV and Γ. They were interpolated to 4×4×4 wavevectors, with the long-ranged forces of the Born charges. A mode's diffusivity sums its couplings to the others by the heat flux, and we gave that sum's delta function a Gaussian's standard deviation of 1.1 meV, which is four spacings of the lower half of the modes. The modes have Bose–Einstein statistics, and the structure is frozen at every temperature. Anharmonicity, the long free paths of sound waves, any electrons' heat and a film's interfaces are left out.", "known_error": "It usually reads low, and it failed its check on films. For about 55 bulk oxide glasses at room temperature, it gave a median 0.8 of the measured value, and 0.65 to 1.1 for eight in ten. About a quarter of those were measured as diffusivities, which we multiplied by our own heat capacities. For 19 oxide and nitride films the median was 0.8 too, but that range was 0.5 to 1.6, and it predicted the changes between one laboratory's films no better than assuming none. In–Zn and In–Ga–Zn oxides read 0.45 to 0.75, and no oxide of Hf or Zr could be checked. Other temperatures are nearly unchecked, and the cold values can be much lower still, as Si₃N₄'s was at 100 K.", "at_300_k_w_per_m_k": 0.856, "along_x_y_and_z_at_300_k_w_per_m_k": [0.848, 0.856, 0.863], "by_temperature_w_per_m_k": {"100 K": 0.458, "150 K": 0.616, "200 K": 0.727, "250 K": 0.803, "300 K": 0.856, "400 K": 0.919, "500 K": 0.953, "600 K": 0.973}}, "dielectric_response": {"method": "Perturbation theory in r²SCAN+rVV10 by our DFT code, on a shifted 2×2×2 mesh, with the ions' part from the harmonic modes at Γ. One soft mode can dominate that part in a cell.", "known_error": "These weren't themselves checked against measurements. In 356 oxide cells both constants were a median 2% above those of a method in VASP, whose static constant erred by about 25% against measured oxides. That one was 1.6 to 1.8 times too high for five of nine films with much La or Zr, and only 0.4 to 0.6 of the four highest measured constants, those of Nb₂O₅, SrTa₂O₆, LaLuO₃ and a bismuth borate.", "electronic_dielectric_constant": 3.96, "static_dielectric_constant": 13.2, "mean_born_charges_e": {"In": 3.15, "Mg": 2.09, "O": -2.04, "Sn": 3.85, "Zn": 2.13}}, "notes_on_the_results": {"remarks": ["1 of the 6 melts showed Bragg peaks at first, and ended amorphous only when cooled again, faster."]}, "run_times": ["r²SCAN+rVV10 relaxation, perturbation theory with a field and Allen–Feldman sums in our DFT code (101 atoms): 649 s on 16 vCPUs (AMD EPYC)."]}